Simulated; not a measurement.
{"title": "On fluorinated monoclinic ZrO₂(-111), with 18.0 F per nm², one Zr atom takes 2 H in exchange for the surface's halide", "sort": "ligand exchange", "process": "A model of a step in thermal atomic layer etching. Materials and reagents are varied systematically, so this pair needn't be a known or workable etch.", "surface": "fluorinated monoclinic ZrO₂(-111), with 18.0 F per nm². The reacting atom is one of the top Zr atoms, chosen for its bonds to F. As prepared it has 5 F and 3 O as neighbours, of which 1 F is terminal. But the starting surface here is a rebuilt form that a search found, 0.85 eV below the prepared one in r²SCAN+rVV10, in which the Zr atom has already come out onto the surface, 6.4 Å from its site, and has 6 F as neighbours. An O and an F have also traded sites 8 Å from that atom, which gives 0.2 eV of that gain.", "notation": "Each energy is that of its equation's right side less the left, so it's negative where energy is released. What isn't in square brackets is a gas.", "series": [{"series": "On fluorides and fluorinated surfaces, a metal atom takes 2 H in exchange for the surface's halide", "what_changes": "the surface", "here": "fluorinated monoclinic ZrO₂(-111), with 18.0 F per nm²"}, {"series": "On fluorinated monoclinic ZrO₂(-111), with 18.0 F per nm², one Zr atom takes 2 of an anionic ligand in exchange for the surface's halide", "what_changes": "the ligand", "here": "H"}, {"series": "On fluorinated monoclinic ZrO₂(-111), with 18.0 F per nm², one Zr atom takes one H after another", "what_changes": "their number", "here": 2}], "method": {"slab": "The slab was cut from the bulk crystal, with 3 trilayers, of which the lowest is held. Some of the top layer's O were each exchanged for two F, at places that were sought with the learned potential PET-MAD and ranked in r²SCAN+rVV10. That layer is an oxyfluoride, with about a quarter of the F below the surface. Its back has the same ending, which is held too. For this record DFT relaxed all but the 48 held atoms of the slab's 132 (Zr₃₆O₄₈F₄₈), in a periodic cell of 11.97 by 12.18 Å at 114° (1.33 nm²) that is 30 Å high.", "dft": "Plane-wave PAW DFT in our DFT code, with a cutoff of 570 eV (around which the plane waves fade out), the Γ point alone, Gaussian smearing of 0.02 eV and a dipole correction. Each gas is one molecule in a box, at the same cutoff. Structures were converged on r²SCAN+rVV10's own forces, to 0.03 eV/Å unless a doubt says otherwise, by our optimiser, in which a learned potential only chooses the next point. Each energy is then a single point with a search for lower electronic states, magnetic ones included. The values in HSE06-D3(BJ), rev-vdW-DF2, RPBE and ωB97M-V are such single points on r²SCAN+rVV10's structures, and not those methods' own minima or saddles. RPBE has no dispersion term, so can put a state that dispersion binds, as it does a large adsorbed molecule, far too high.", "search": "Each changed surface was searched with the potential PET-MAD-S 1.6, learned from r²SCAN without spin, with D3(BJ) added, in 432 to 768 relaxations from random starts, short hot dynamics, ligands placed anew and hops of anions. Only forms in which every ligand is whole and bonded to the reacting atom, and no other metal atom has moved by over 1.6 Å, were counted. Those counts include a deeper search, from new starts and with more moves of anions, for the starting surface, the surface with 1 H on its Zr atom and 1 F fewer, the surface with 2 H on its Zr atom and 2 F fewer and the surface without its Zr atom and 4 F. The prepared surface stays the start unless DFT puts another form over 0.1 eV lower. A further search began from a form of the state before that DFT had relaxed. The vacancy was also searched without the limit on moves, which found nothing over 0.1 eV below the given form. More starts were then made from these states' forms and their relatives' (with other ligands, or more or fewer, on this slab or a like one), and most were first relaxed and ranked with a second learned potential. Such a start led DFT to the given form of [the starting surface], [the surface with 1 H on its Zr atom and 1 F fewer], [the surface with 2 H on its Zr atom and 2 F fewer] and [the surface without its Zr atom and 4 F]. This record's counts and times leave out that ranking, and the starts that weren't kept. Molecules' shapes and spins were searched with the learned potential OrbMol-v2. DFT relaxed the lowest one or few of each, and its own lowest is given. A lower form may exist."}, "known_errors": ["This sort missed our check against the temperatures at which chlorosilanes and TiCl₄ begin to etch fluoride powders, which tests only an order. Over 17 cases, the energy of an atom's whole removal from one flat face in r²SCAN+rVV10 put 28 of 38 like pairs (74%) in the measured order, where the mark was 75% and chance gives 50%. Those cases rest on seven slabs, and no other ligand or sort of surface was tested.", "A search with twice the effort and another seed led DFT to a form of one of the changed surfaces over 0.1 eV lower in 11 of 46 repeated cases (by up to 1.33 eV). Those repeats were made without any deeper search. On halides, slabs with 1.5 to 2.1 times the atoms changed 12 cases' energies by 0.076 eV on average (2.1% of their mean size), and by at most 0.22. VASP, on the same structures and where it found the same total moments, changed 26 cases' energies by 0.035 eV on average (1.3% of their mean size), and by at most 0.18. A finer k-mesh changed 24 cases' energies by 0.007 eV on average (0.2% of their mean size), and by at most 0.08.", "With two or more ligands on the atom, one search alone can miss a far lower form. ", "Molecules and crystals passed our check of the changes between like cases, against measured or tabulated enthalpies, which include the vibrations that these energies lack. r²SCAN+rVV10's mean errors, with their shares of the enthalpies' mean size, were 0.17 eV (5%) for 19 sublimations of halides, 0.10 eV (9%) for 13 gaseous dimers and adducts, 0.31 eV (33%) for 9 gas reactions that each exchange two to four F for Cl (half of it from InF₃ alone) and 0.33 eV (35%) for 4 reactions that form gaseous acetylacetonates. In the first two groups its values mostly lie above the enthalpies. On r²SCAN+rVV10's structures the four shares were 4, 8, 50 and 52% in HSE06-D3(BJ); 11, 10, 39 and 46% in rev-vdW-DF2; 43, 42, 41 and 53% in RPBE; 4, 5, 35 and 24% in ωB97M-V.", "Energies are electronic ones, extrapolated to no smearing, with no zero-point, thermal or entropy terms and no spin–orbit coupling. They hold for this slab and coverage, and the slab's size wasn't varied for this case.", "These are differences between minima. No barrier was calculated, nor any decomposition of the ligands, and each gas is the one written molecule, though some would condense or form larger ones."], "doubts": ["Some of these results are doubtful; see the notes after them."], "values": [{"quantity": "energy to take up the last ligand from its acid", "definition": "[the surface with 1 H on its Zr atom and 1 F fewer] + H₂ → [the surface with 2 H on its Zr atom and 2 F fewer] + HF", "eV": {"r²SCAN+rVV10": 1.93, "HSE06-D3(BJ)": 1.54, "rev-vdW-DF2": 1.68, "RPBE": 1.28, "ωB97M-V": 1.87}, "agreement": "The 4 methods with dispersion agree on the sign, and span 0.39 eV, or 20% of r²SCAN+rVV10's value. RPBE, without dispersion, has the same sign as r²SCAN+rVV10."}, {"quantity": "energy for the atom to leave with its ligands", "definition": "[the surface with 2 H on its Zr atom and 2 F fewer] → [the surface without its Zr atom and 4 F] + ZrH₂F₂", "eV": {"r²SCAN+rVV10": 3.46, "HSE06-D3(BJ)": 3.32, "rev-vdW-DF2": 2.75, "RPBE": 0.36, "ωB97M-V": 3.31}, "agreement": "The 4 methods with dispersion agree on the sign, and span 0.71 eV, or 21% of r²SCAN+rVV10's value. RPBE, without dispersion, has the same sign as r²SCAN+rVV10."}, {"quantity": "energy for the atom to leave as its plain halide", "definition": "[the starting surface] → [the surface without its Zr atom and 4 F] + ZrF₄", "eV": {"r²SCAN+rVV10": 2.66, "HSE06-D3(BJ)": 2.46, "rev-vdW-DF2": 2.09, "RPBE": 0.89, "ωB97M-V": 2.71}, "agreement": "The 4 methods with dispersion agree on the sign, and span 0.62 eV, or 23% of r²SCAN+rVV10's value. RPBE, without dispersion, has the same sign as r²SCAN+rVV10."}, {"quantity": "energy of the whole removal from this site", "definition": "[the starting surface] + 2 H₂ → [the surface without its Zr atom and 4 F] + ZrH₂F₂ + 2 HF", "eV": {"r²SCAN+rVV10": 7.29, "HSE06-D3(BJ)": 6.72, "rev-vdW-DF2": 6.65, "RPBE": 5.24, "ωB97M-V": 7.07}, "agreement": "The 4 methods with dispersion agree on the sign, and span 0.64 eV, or 9% of r²SCAN+rVV10's value. RPBE, without dispersion, has the same sign as r²SCAN+rVV10."}, {"quantity": "energy to take up the last ligand from another reagent", "definition": "[the surface with 1 H on its Zr atom and 1 F fewer] + SiH₄ → [the surface with 2 H on its Zr atom and 2 F fewer] + SiH₃F", "eV": {"r²SCAN+rVV10": 0.77, "HSE06-D3(BJ)": 0.54, "rev-vdW-DF2": 0.58, "RPBE": 0.3, "ωB97M-V": 0.77}, "agreement": "The 4 methods with dispersion agree on the sign, and span 0.23 eV, or 30% of r²SCAN+rVV10's value. RPBE, without dispersion, has the same sign as r²SCAN+rVV10."}, {"quantity": "energy of the whole removal from this site by that reagent", "definition": "[the starting surface] + 2 SiH₄ → [the surface without its Zr atom and 4 F] + ZrH₂F₂ + 2 SiH₃F", "eV": {"r²SCAN+rVV10": 4.97, "HSE06-D3(BJ)": 4.72, "rev-vdW-DF2": 4.44, "RPBE": 3.29, "ωB97M-V": 4.86}, "agreement": "The 4 methods with dispersion agree on the sign, and span 0.53 eV, or 11% of r²SCAN+rVV10's value. RPBE, without dispersion, has the same sign as r²SCAN+rVV10."}], "notes": ["In the search for the surface with 1 H on its Zr atom and 1 F fewer, the learned potential met a form 1.29 eV below the given one, in which a ligand broke up or bonded to another atom than a metal's, and which DFT didn't calculate. That potential is unreliable where electrons pass to such a metal: it put a hydride on ZrF₄ 2.2 eV lower with its H moved to an F, which in r²SCAN+rVV10 is 2.7 eV higher.", "With 1 H, 1 of the surface's own O has changed site. That state's energy includes this, on which the methods can differ much.", "With 1 H, the Zr atom has sunk back towards the slab, which undoes part of the rebuilding.", "In the search for the surface with 2 H on its Zr atom and 2 F fewer, the learned potential met a form 2.78 eV below the given one, in which a ligand broke up or bonded to another atom than a metal's, and which DFT didn't calculate. That potential is unreliable where electrons pass to such a metal: it put a hydride on ZrF₄ 2.2 eV lower with its H moved to an F, which in r²SCAN+rVV10 is 2.7 eV higher.", "With 2 H, a form with a ligand on a neighbouring atom may lie lower.", "With 2 H, 1 of the surface's own O has changed site. That state's energy includes this, on which the methods can differ much.", "With 2 H, the Zr atom has sunk back towards the slab, which undoes part of the rebuilding."], "states": {"about": "All of these are r²SCAN+rVV10's, unless a key names another method. An atom's number is its place in the cell, and a bonded neighbour is any atom within about 1.3 times the sum of the covalent radii. A slab's gap and edges are those of the whole thin slab at its k-points, surface states and underside included, so they aren't the material's own. Where a molecule has no bound empty level, its LUMO is a state of its box. The dipole is the whole cell's, and is positive where its positive end is on top. Numbers differ from state to state. Positions are those of the reacting atom, its ligands and their bonded neighbours, or of the atoms around a vacancy, with the vacuum along +z.", "each": [{"state": "the starting surface", "formula": "Zr₃₆O₄₈F₄₈", "other_starts_relaxed_by_dft_lie_higher_by_eV": [0.19, 0.33, 0.33, 0.37, 0.37, 0.43, 0.43, 0.85], "bonded_neighbours_Å": {"Zr112": "F128 1.89, F131 1.89, F95 1.90, F124 2.22, F130 2.22, F127 2.24"}, "bonds_that_tie_it_to_the_surface_Å": {"Zr112": [2.22, 2.22, 2.24]}, "bader_charges_e": {"Zr112": 2.82}, "gap_eV": {"r²SCAN+rVV10": 4.6, "HSE06-D3(BJ)": 5.74}, "band_edges_from_the_vacuum_eV": {"r²SCAN+rVV10": {"highest_filled": -9.79, "lowest_empty": -5.18}, "HSE06-D3(BJ)": {"highest_filled": -10.65, "lowest_empty": -4.91}}, "dipole_e_Å": -0.2, "positions_Å": "F95 0.27 -3.77 18.82; Zr112 -0.48 -2.16 18.16; F124 -1.20 -0.70 16.65; F127 0.88 -2.41 16.40; F128 -1.99 -1.82 19.26; F130 -1.85 -3.40 16.92; F131 0.73 -0.84 18.77"}, {"state": "the surface with 1 H on its Zr atom and 1 F fewer", "formula": "Zr₃₆HO₄₈F₄₇", "other_starts_relaxed_by_dft_lie_higher_by_eV": [0.33, 0.41, 0.48, 0.62, 0.66, 0.88, 0.92, 0.93, 0.93], "bonded_neighbours_Å": {"Zr112": "F130 1.88, F118 2.17, F102 2.19, F117 2.29, F94 2.43, O109 2.01, O88 2.24, H132 2.01"}, "bonds_that_tie_it_to_the_surface_Å": {"Zr112": [2.01, 2.17, 2.19, 2.24, 2.29, 2.43]}, "ligands'_bonds_to_metal_atoms_Å": ["H: H132–Zr107 2.01, H132–Zr112 2.01"], "rise_from_its_starting_place_Å": -2.83, "bader_charges_e": {"Zr112": 2.71, "H132": -0.5}, "gap_eV": {"r²SCAN+rVV10": 4.03, "HSE06-D3(BJ)": 4.98}, "dipole_e_Å": -0.29}, {"state": "the surface with 2 H on its Zr atom and 2 F fewer", "formula": "Zr₃₆H₂O₄₈F₄₆", "other_starts_relaxed_by_dft_lie_higher_by_eV": [0.33, 0.33, 0.59, 0.65, 0.72, 0.89, 1.1, 1.1, 1.21], "bonded_neighbours_Å": {"Zr112": "F129 1.87, F117 2.18, F102 2.20, F94 2.39, O109 2.03, O88 2.23, H132 2.05, H131 2.11"}, "bonds_that_tie_it_to_the_surface_Å": {"Zr112": [2.03, 2.18, 2.2, 2.23, 2.39]}, "ligands'_bonds_to_metal_atoms_Å": ["H: H131–Zr98 2.08, H131–Zr105 2.05, H131–Zr112 2.11", "H: H132–Zr107 2.11, H132–Zr112 2.05"], "rise_from_its_starting_place_Å": -2.88, "bader_charges_e": {"Zr112": 2.66, "H131": -0.58, "H132": -0.51, "sum over the ligands": -1.09}, "gap_eV": {"r²SCAN+rVV10": 3.99, "HSE06-D3(BJ)": 4.93}, "band_edges_from_the_vacuum_eV": {"r²SCAN+rVV10": {"highest_filled": -9.41, "lowest_empty": -5.42}, "HSE06-D3(BJ)": {"highest_filled": -10.11, "lowest_empty": -5.18}}, "dipole_e_Å": -0.39, "positions_Å": "O88 -2.94 3.78 13.60; F94 -0.26 2.84 13.39; Zr98 -4.18 5.43 14.17; F102 -0.11 5.16 14.50; Zr105 -1.28 7.15 14.66; Zr107 -4.26 2.14 14.65; O109 -2.21 1.75 15.02; Zr112 -1.49 3.64 15.28; F117 0.35 2.56 15.73; F129 -1.40 4.05 17.10; H131 -2.40 5.54 15.25; H132 -3.47 3.73 15.79"}, {"state": "H₂", "formula": "H₂", "bonded_neighbours_Å": {"H1": "H2 0.74"}, "bader_charges_e": {"H1": 0.0, "H2": 0.0}}, {"state": "HF", "formula": "HF", "bonded_neighbours_Å": {"H1": "F2 0.92"}, "bader_charges_e": {"H1": 0.72, "F2": -0.72}}, {"state": "the surface without its Zr atom and 4 F", "formula": "Zr₃₅O₄₈F₄₄", "other_starts_relaxed_by_dft_lie_higher_by_eV": [0.06, 0.09, 0.1, 0.12, 0.15, 1.17, 1.21, 1.3, 1.33, 1.37], "bonded_neighbours_Å": {"F123": "Zr105 1.89", "F126": "Zr111 1.89", "F121": "Zr102 1.89", "Zr105": "F123 1.89, F99 2.23, O92 2.12, O109 2.15, O89 2.19, O86 2.23, O79 2.25", "F124": "Zr106 1.90", "Zr112": "F127 1.88, F117 2.12, F100 2.24, F114 2.41, O85 2.06, O109 2.15, O89 2.16", "Zr106": "F124 1.90, F119 2.19, O88 2.11, O108 2.13, O85 2.16, O91 2.25, O80 2.30"}, "gap_eV": {"r²SCAN+rVV10": 4.55, "HSE06-D3(BJ)": 5.69}, "dipole_e_Å": 0.01, "positions_Å": "Zr105 8.45 9.46 14.56; Zr106 14.61 13.20 14.60; Zr112 11.37 10.92 15.24; F121 5.50 10.90 16.69; F123 8.24 9.57 16.44; F124 14.81 12.93 16.47; F126 4.81 7.33 17.01"}, {"state": "ZrH₂F₂", "formula": "ZrH₂F₂", "bonded_neighbours_Å": {"Zr1": "H3 1.85, H2 1.85, F4 1.88, F5 1.88"}, "bader_charges_e": {"Zr1": 2.45, "H2": -0.55, "H3": -0.55, "F4": -0.68, "F5": -0.68}, "homo_lumo_gap_eV": {"r²SCAN+rVV10": 4.57, "HSE06-D3(BJ)": 5.55}, "positions_Å": "Zr1 8.16 8.30 7.95; H2 7.65 6.66 7.26; H3 6.69 9.26 8.56; F4 9.31 8.00 9.42; F5 8.98 9.30 6.58"}, {"state": "ZrF₄", "formula": "ZrF₄", "bonded_neighbours_Å": {"Zr1": "F5 1.90, F3 1.90, F2 1.90, F4 1.90"}, "bader_charges_e": {"Zr1": 2.75, "F5": -0.69}}, {"state": "SiH₄", "formula": "SiH₄", "bonded_neighbours_Å": {"Si1": "H2 1.48, H4 1.48, H3 1.48, H5 1.48"}, "bader_charges_e": {"Si1": 2.77, "H5": -0.69}}, {"state": "SiH₃F", "formula": "SiH₃F", "bonded_neighbours_Å": {"Si1": "H3 1.48, H2 1.48, H4 1.48, F5 1.60"}, "bader_charges_e": {"Si1": 2.96, "H4": -0.7, "F5": -0.87}}]}, "notes_on_the_results": {"doubts": ["In the surface with 1 H on its Zr atom and 1 F fewer, 3 atoms that lay over 6 Å from the site have moved by over 0.9 Å, so its energy includes a wider rearrangement, and may depend on the cell.", "In the surface with 2 H on its Zr atom and 2 F fewer, 3 atoms that lay over 6 Å from the site have moved by over 0.9 Å, so its energy includes a wider rearrangement, and may depend on the cell."]}, "run_times": ["r²SCAN+rVV10 relaxation in our DFT code, with the learned potential PET-MAD choosing the steps, 50 runs (127 to 132 atoms): 41 to 363 s each on 16 vCPUs (AMD EPYC, AMD EPYC 9755, Intel Xeon).", "r²SCAN+rVV10 single point in our DFT code, with a search for lower electronic states, 50 runs (127 to 132 atoms): 79 to 359 s each on 16 vCPUs (AMD EPYC, AMD EPYC 9755, Intel Xeon, Intel Xeon Platinum 8488C).", "search for low forms with the learned potential PET-MAD and D3(BJ), 12 runs (127 to 132 atoms): 992 to 5,855 s each on 16 vCPUs (AMD EPYC, Intel Xeon).", "search for low forms with the learned potential PET-MAD and D3(BJ), 2 runs (132 atoms): 2,909 to 4,368 s each on 32 vCPUs (AMD EPYC, Intel Xeon).", "rev-vdW-DF2 single point in our DFT code, with a search for lower electronic states, 5 runs (127 to 132 atoms): 92 to 159 s each on 16 vCPUs (AMD EPYC 9755).", "RPBE single point in our DFT code, with a search for lower electronic states, 5 runs (127 to 132 atoms): 71 to 87 s each on 16 vCPUs (AMD EPYC 9755).", "HSE06-D3(BJ) single point in our DFT code, with a search for lower electronic states, 5 runs (127 to 132 atoms): 18 to 20 s each on one H100.", "ωB97M-V single point in our DFT code, with a search for lower electronic states, 5 runs (127 to 132 atoms): 46 to 52 s each on one H100.", "search for a molecule's low forms with the learned potential OrbMol-v2, 6 runs (2 to 5 atoms): 13 to 17 s each on 8 vCPUs (AMD EPYC, Intel Xeon).", "r²SCAN+rVV10 relaxation of a molecule in our DFT code, with the learned potential OrbMol-v2 choosing the steps, 6 runs (2 to 5 atoms): 10 to 37 s each on 16 vCPUs (AMD EPYC, Intel Xeon).", "r²SCAN+rVV10 single point of a molecule in our DFT code, with a search for lower electronic states, 6 runs (2 to 5 atoms): 32 to 107 s each on 8 vCPUs (AMD EPYC, Intel Xeon).", "rev-vdW-DF2 single point of a molecule in our DFT code, with a search for lower electronic states, 6 runs (2 to 5 atoms): 16 to 57 s each on 8 vCPUs (AMD EPYC, Intel Xeon).", "RPBE single point of a molecule in our DFT code, with a search for lower electronic states, 6 runs (2 to 5 atoms): 8 to 31 s each on 8 vCPUs (AMD EPYC, Intel Xeon).", "HSE06-D3(BJ) single point of a molecule in our DFT code, with a search for lower electronic states, 5 runs (2 to 5 atoms): 19 to 72 s each on 8 vCPUs (AMD EPYC, Intel Xeon).", "ωB97M-V single point of a molecule in our DFT code, with a search for lower electronic states, 4 runs (2 to 5 atoms): 66 to 215 s each on 8 vCPUs (AMD EPYC).", "a run of our DFT code that needed more memory (5 atoms): 154 s on 8 vCPUs (Intel Xeon).", "ωB97M-V single point of a molecule in our DFT code, with a search for lower electronic states (5 atoms): 103 s on 16 vCPUs (Intel Xeon).", "HSE06-D3(BJ) single point of a molecule in our DFT code, with a search for lower electronic states (5 atoms): 12 s on one H200.", "ωB97M-V single point of a molecule in our DFT code, with a search for lower electronic states (5 atoms): 14 s on one H200."]}